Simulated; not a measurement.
{"formula": "Na2HgMnCl6", "space_group": "P2_1/c", "property": "Bader charges", "method": {"name": "r²SCAN+U (U = 1.7 eV on Mn), with Bader's analysis of the density", "program": "our DFT code", "known_error": "In our tests on over 100 crystals, our DFT code's and VASP's mean charges of an element differed by 0.01 e in the median, and by about 0.3 e at most, in perchlorates, where our DFT code's match a calculation with all the electrons."}, "notes": ["A Bader charge is not an oxidation state: in a salt it's usually smaller, and in an alloy it also counts how the atoms share the space.", "Our own script averages the atoms' charges, and gives any maximum of the density on a bond between two like atoms of a non-metal or metalloid to those atoms.", "The values leave out spin–orbit coupling.", "The remaining notes are on the crystal's structure and ground state.", "In our tests on five chlorides and bromides, the gap in r²SCAN with a U was up to 1.5 eV too narrow.", "r²SCAN+U can choose the wrong magnetic order, or give one to a crystal that really has none."], "values": {"mean_charges_e": {"Na": 0.9, "Hg": 0.97, "Mn": 1.47, "Cl": -0.7}, "mean_basin_volumes_Å3": {"Na": 9.8, "Hg": 19.8, "Mn": 11.3, "Cl": 30.2}}, "structure": {"cell": {"a": 6.617, "b": 7.105, "c": 11.836, "beta": 123.63}, "sites": [["Na", "4e", 0.2163, 0.0913, 0.7492], ["Hg", "2a", 0, 0, 0], ["Mn", "2d", 0.5, 0, 0.5], ["Cl", "4e", 0.1224, 0.1798, 0.4327], ["Cl", "4e", 0.2549, 0.6923, 0.4297], ["Cl", "4e", 0.3976, 0.0475, 0.2597]], "relaxed_in": "r²SCAN+U (U = 1.7 eV on Mn)", "starting_structure": "a calculated one from the Alexandria database"}, "ground_state": {"method": "r²SCAN+U", "program": "our DFT code", "energy_above_hull_meV_per_atom": 32, "magnetic_order": "antiferromagnetic"}, "run_times": {"this_property": ["Our DFT code, r²SCAN+U single point with Bader charges (40 atoms, 48 k-points, spin-polarised): 2.0 min on 16 vCPUs (Intel Xeon)."]}}